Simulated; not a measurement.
{"formula": "Ba2Fe2N3", "space_group": "Cmce", "property": "plasma frequency and Fermi velocity", "method": {"name": "r²SCAN", "program": "The DFT code and BoltzTraP2 26.3.1", "known_error": "In our tests on 28 metals, its plasma frequencies missed the measured ones by 13% in the median and were mostly too high, most of all in the magnets Fe and FeSn, at 1.7 and 2.6 times the measured."}, "notes": ["BoltzTraP2 interpolated the bands from 850 irreducible k-points. The sums over the Fermi surface are at 300 K, without spin–orbit coupling. The plasma frequency is Drude's, unscreened. All electrons are taken to have one mean free path λ, which isn't calculated. Correlations that make electrons heavier are left out.", "These are the figures of the magnetic order that is given, and can change much with that order.", "The remaining notes are on the crystal's structure and ground state.", "r²SCAN can give a metal moments that are too large, or that the real one lacks, and can choose the wrong order."], "caution": "The crystal's structure or ground state is in some doubt; see the notes after the results.", "values": {"plasma_frequency_eV": 2.17, "rms_fermi_velocity_1e5_m_per_s": 3.24, "resistivity_times_mean_free_path_1e-16_ohm_m2": 34.3, "lowest_plasma_frequency_eV": 1.01, "highest_plasma_frequency_eV": 2.9, "resistivity_times_mean_free_path_along_best_axis_1e-16_ohm_m2": 19.8, "resistivity_times_mean_free_path_along_worst_axis_1e-16_ohm_m2": 145}, "structure": {"cell": {"a": 8.535, "b": 10.407, "c": 5.754}, "sites": [["Ba", "8e", 0.25, 0.1175, 0.25], ["Fe", "8f", 0, 0.1526, 0.8394], ["N", "4a", 0, 0, 0], ["N", "8f", 0, 0.2151, 0.5476]], "relaxed_in": "r²SCAN", "starting_structure": "a calculated one from the Alexandria database"}, "ground_state": {"method": "r²SCAN", "program": "dft", "energy_above_hull_meV_per_atom": 0, "magnetic_order": "antiferromagnetic"}, "notes_on_the_results": {"notes": ["The plasma frequency is 2.90 eV along c, 2.17 along b and 1.01 along a, with a root mean square of 2.17. On their own k-mesh, these sums have 0.31 states per eV and atom at the Fermi level.", "The resistivity times λ is 19.8 × 10⁻¹⁶ Ω m² along c, 33.1 along b and 145 along a, with a harmonic mean of 34.3.", "The remaining notes are on the crystal's structure and ground state.", "The crystal's relaxation moved far from the starting structure.", "The crystal's relaxation began in space group P2_1/c with 14 atoms in the primitive cell, and ended within 0.03 Å of the higher symmetry of space group Cmce.", "Without a U, r²SCAN may turn an insulating nitride with moments into a metal: in our tests HSE06 opened a gap of over 0.3 eV in 12 of 40 such metals."]}, "run_times": {"this_property": ["r²SCAN single point with band energies, 9 runs (28 atoms, 192 k-points, spin-polarised): from 42 s (bands at 46 k-points) to 2.5 min (bands at 320 k-points) on 16 vCPUs (AMD EPYC), summing to 17 min.", "BoltzTraP2, band interpolation and Boltzmann transport, 4 runs (28 atoms, 12 bands): from 2 s (46 irreducible k-points) to 5 s (850 irreducible k-points) on 4 vCPUs, summing to 13 s.", "Together these used 4.6 vCPU-hours."]}}